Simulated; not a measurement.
{"formula": "BaZrO3", "space_group": "R-3c", "property": "point defect", "of": {"defect": "Zr vacancy"}, "method": {"name": "HSE06 supercell at one k-point, with the atoms held where r²SCAN left them after a search in PBEsol, and corrected for its size", "program": "VASP 6.6.1, with our DFT code for the band gap and the permittivities, and pydefect 0.10.1 for the correction"}, "notes": ["Charges from +4 to −4 were calculated, in a supercell of 60 atoms whose images lie 10.3 Å apart. There, at one mean-value k-point, away from Γ, VASP relaxed 68 defect structures with PBEsol, and then, with r²SCAN, the best at each charge that the defect held. A relaxation stops, often at its first step in the second functional, once it is predicted to gain under 4 meV more in the first or 8 meV in the second, and that gain is counted. One that runs out of steps may have up to 50 meV left. The size correction (after Kumagai and Oba) uses a static permittivity of 53 to 54 by axis.", "At a charge of −2 or above, the vacancy's holes can bond the anions around it in many ways. So further starting structures brought those anions together, or moved one towards the empty site. The most promising new structures, if any, were also relaxed in r²SCAN, and count where it finds them clearly lower. A still lower one isn't ruled out.", "Only the nearest neighbours are listed, so longer bonds may be left out.", "The remaining notes are on the crystal's structure and ground state.", "The gap in r²SCAN is typically 20 to 30% too narrow, by our tests."], "caution": "Some of these results are doubtful; see the notes after them.", "values": {"host_band_gap_eV": 4.7, "stable_charges": null, "transition_levels": [{"charges": "+4/+3", "above_valence_band_eV": 0.42, "below_conduction_band_eV": 4.28}, {"charges": "+3/0", "above_valence_band_eV": null, "below_conduction_band_eV": null}, {"charges": "0/-4", "above_valence_band_eV": 1.44, "below_conduction_band_eV": 3.26}]}, "structure": {"cell": {"a": 5.947, "c": 14.564}, "sites": [["Ba", "6a", 0, 0, 0.25], ["Zr", "6b", 0, 0, 0], ["O", "18e", 0.4921, 0, 0.25]], "relaxed_in": "r²SCAN", "starting_structure": "a calculated one from the Open Quantum Materials Database"}, "ground_state": {"method": "r²SCAN", "program": "our DFT code", "energy_above_hull_meV_per_atom": 0, "magnetic_order": "none"}, "notes_on_the_results": {"notes": ["VASP then ran HSE06 on ten of the defect's structures and on the perfect cell, with the atoms held. Those are the states that were stable in r²SCAN or might become so, and the hybrid hasn't tested any other charge. The valence-band top is the perfect cell's highest level, moved by r²SCAN's step from its k-point to the true top, and the gap of 4.7 eV is HSE06's by our DFT code.", "The study in r²SCAN has these doubts. The closed shell at a charge of +2 came out unstable beside a stable open one, from whose structure it wasn't started. So a lower form or spin of it may have been missed, and its energy and levels aren't settled. The hybrid ran only on its structures, so a level beside a charge of +2 isn't settled here either.", "As the Fermi level rises through the gap, the defect's charge seems to go from +4 to +3, then 0, then −4. (+4/+3) lies 0.42 eV above the valence-band top and 4.28 eV below the conduction-band bottom. (+3/0) isn't settled, and came out 1.33 eV above the valence-band top and 3.37 eV below the conduction-band bottom. It takes more than one electron at once (negative U), and there the charge +2 lies 0.66 eV higher and +1 lies 0.11 eV higher. (0/−4) lies 1.44 eV above the valence-band top and 3.26 eV below the conduction-band bottom. It takes more than one electron at once (negative U), and there the charge −1 lies 0.22 eV higher, −2 lies 0.82 eV higher and −3 lies 0.58 eV higher.", "Counting from the valence-band top, the study from r²SCAN's energies, in the same gap, has (+4/+3) at 0.92 eV; (+3/+1) at 1.30 eV; (+1/0) at 1.33 eV; (0/−4) at 1.40 eV. Not all of that study's levels are settled.", "At a charge of −4, its 6 nearest O (at first 2.10 Å away) move about 0.2 Å outwards. At a charge of 0, one O atom nearby moves 1.8 Å, and then has 2 O at 1.47 Å. At a charge of +3, with one unpaired electron and 87% of the atoms' spin on two O, one O atom nearby moves 1.7 Å, and then has 2 O at 1.45 Å, while one other O atom moves 1.5 Å, and 5 atoms have between them formed 3 O–O bonds of 1.37 to 1.46 Å. At a charge of +4, one O atom nearby moves 1.6 Å towards the site, and then has 2 O at 1.36 to 1.39 Å, while one other O atom moves 1.5 Å, and 5 atoms have between them formed 3 O–O bonds of 1.34 to 1.39 Å.", "At a charge of +1, HSE06 leaves a force of 1.6 eV/Å, net of any in the perfect cell, on an atom of a localised state that misses being stable by 0.11 eV, so that state might gain up to some tenths of an eV by relaxing.", "HSE06 often makes so wide a gap too narrow, by a few tenths of an eV or, in the widest, by over 2 eV, so levels may lie further from one edge or both than is given, and one just inside the true gap may be missed.", "The remaining notes are on the crystal's structure and ground state.", "The crystal's structure is within 0.1 Å of space group Pm-3m."], "on_the_method": {"known_error": "This sort of defect wasn't checked systematically, but donors' levels deeper than 0.1 eV were 0.3 eV from measured ones on average, and anion vacancies' 0.5 eV."}}, "run_times": {"this_property": ["Our DFT code, r²SCAN single point, 2 runs (10 atoms): 6 s (4×4×4 k-mesh) and 10 s (7×7×7 k-mesh) on 4 vCPUs (AMD EPYC).", "Our DFT code, HSE06 single point (10 atoms, 50 k-points): 11 s on 16 vCPUs (AMD EPYC).", "Our DFT code, r²SCAN single point with band energies (10 atoms, 5×5×5 k-mesh, bands at 4 k-points): 7 s on 4 vCPUs (AMD EPYC).", "Our DFT code, r²SCAN DFPT Γ-point phonons, permittivity and Born charges with their ground state (10 atoms, 4×4×4 k-mesh, further k-points of its own for the field's response): 14 s on 16 vCPUs (AMD EPYC).", "pydefect, finite-size charge corrections, 81 runs: 1 to 4 s each on 4 vCPUs, summing to 3.4 min.", "Its runs, timed or not, include those on the perfect crystal, and the semilocal search for the defect's structures."]}}